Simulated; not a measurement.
{"formula": "Rb3SnBr6", "space_group": "R-3", "property": "Mössbauer parameters", "of": {"nucleus": "119Sn"}, "method": {"name": "r²SCAN+rVV10", "program": "dft", "known_error": "In our tests its isomer shifts missed 27 measured ones by 0.12 mm/s on average, and its splittings were typically a quarter off, and too large for tin(II)."}, "notes": ["The parameters are for atoms at rest. Velocities are for the γ ray of 23.87 keV. The splitting has the sign of eQVzz, for the excited level's tabulated quadrupole moment Q of −132 mb (Stone, IAEA, INDC(NDS)-0833, 2021). A site's number counts its element's sites in the structure's order.", "The isomer shift is against CaSnO₃ or SnO₂, from the density at the nucleus by a straight line that is fitted to the measured shifts of 27 sites. How well it ranks similar crystals hasn't been tested.", "Spin–orbit coupling is left out, which can move the gradients at and beside Sn. In our tests it moved some heavy elements' by next to nothing, and Bi's in Bi₂Se₃ by over half."], "caution": "The crystal's structure or ground state is in some doubt; see the notes after the results.", "values": {"sites": {"Sn1": {"isomer_shift_mm_per_s": 1.06, "quadrupole_splitting_mm_per_s": 0.02, "Vzz_1e21_V_per_m2": -0.23, "asymmetry": 0, "Vzz_axis": "along c"}, "Sn2": {"isomer_shift_mm_per_s": 4.22, "quadrupole_splitting_mm_per_s": -0.07, "Vzz_1e21_V_per_m2": 0.84, "asymmetry": 0, "Vzz_axis": "along c"}}, "mean_isomer_shift_mm_per_s": 2.64}, "structure": {"cell": {"a": 13.153, "c": 15.337}, "sites": [["Rb", "18f", 0.0158, 0.3897, 0.2527], ["Sn", "3a", 0, 0, 0], ["Sn", "3b", 0, 0, 0.5], ["Br", "18f", 0.023, 0.195, 0.3892], ["Br", "18f", 0.0392, 0.8605, 0.8998]], "relaxed_in": "r²SCAN+rVV10", "starting_structure": "a calculated one from the Alexandria database"}, "ground_state": {"method": "r²SCAN+rVV10", "program": "dft", "energy_above_hull_meV_per_atom": 48, "magnetic_order": "none"}, "notes_on_the_results": {"notes": ["By Löwdin's projections, Sn1's valence shell holds 1.17 s and 1.89 p electrons, of which the p orbital along the axis of Vzz holds 0.62 electrons, and the two across it 0.63 each on average; Sn2's valence shell holds 1.93 s and 1.51 p electrons, of which the p orbital along the axis of Vzz holds 0.49 electrons, and the two across it 0.51 each on average. These counts move charge from anions to cations, so they compare only between sites with like neighbours, and to about 0.03 electron. In our tests an imbalance of under 0.2 electron followed the gradient poorly. In a few test crystals an s electron was worth about +3.6 mm/s of shift, and a p electron −0.4.", "The remaining notes are on the crystal's structure and ground state.", "At its size, the gap in r²SCAN+rVV10 is typically 20 to 40% too narrow, by our tests, and can be under half the real one."]}, "run_times": {"this_property": ["r²SCAN+rVV10 single point with electric field gradients (20 atoms, 54 k-points): 15 s on 16 vCPUs (Intel Xeon).", "r²SCAN+rVV10 single point (20 atoms, 54 k-points): 25 s on 16 vCPUs (Intel Xeon).", "Together these used 11 vCPU-minutes."]}}